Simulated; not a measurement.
{"formula": "Sc3CuS", "space_group": "Cmcm", "property": "plasma frequency and Fermi velocity", "method": {"name": "r²SCAN", "program": "The DFT code and BoltzTraP2 26.3.1", "known_error": "In our tests on 28 metals, its plasma frequencies missed the measured ones by 13% in the median and were mostly too high, most of all in the magnets Fe and FeSn, at 1.7 and 2.6 times the measured."}, "notes": ["BoltzTraP2 interpolated the bands from 201 irreducible k-points. The sums over the Fermi surface are at 300 K, without spin–orbit coupling. The plasma frequency is Drude's, unscreened. All electrons are taken to have one mean free path λ, which isn't calculated. Correlations that make electrons heavier are left out.", "These are the figures of the magnetic order that is given, and can change much with that order."], "caution": "The crystal's structure or ground state is in some doubt; see the notes after the results.", "structure": {"cell": {"a": 3.556, "b": 11.637, "c": 9.402}, "sites": [["Sc", "4c", 0, 0.0771, 0.25], ["Sc", "8f", 0, 0.3546, 0.0723], ["Cu", "4c", 0, 0.7486, 0.25], ["S", "4a", 0, 0, 0]], "relaxed_in": "r²SCAN", "starting_structure": "a calculated one from the Open Quantum Materials Database"}, "values": {"plasma_frequency_eV": 2.52, "rms_fermi_velocity_1e5_m_per_s": 2.92, "resistivity_times_mean_free_path_1e-16_ohm_m2": 23.8, "lowest_plasma_frequency_eV": 1.97, "highest_plasma_frequency_eV": 3.25, "resistivity_times_mean_free_path_along_best_axis_1e-16_ohm_m2": 14.8, "resistivity_times_mean_free_path_along_worst_axis_1e-16_ohm_m2": 36.6}, "ground_state": {"method": "r²SCAN", "program": "dft", "energy_above_hull_meV_per_atom": 33, "magnetic_order": "antiferromagnetic", "kind_of_order_is_decided_in_this_method": false}, "notes_on_the_results": {"notes": ["The plasma frequency is 3.25 eV along a, 2.15 along b and 1.97 along c, with a root mean square of 2.52. On their own k-mesh, these sums have 0.55 states per eV and atom at the Fermi level.", "The resistivity times λ is 14.8 × 10⁻¹⁶ Ω m² along a, 31.9 along b and 36.6 along c, with a harmonic mean of 23.8.", "The remaining notes are on the crystal's structure and ground state.", "The magnetic order is undecided, since the lowest states are too close to rank with confidence. Only some starts reach its moments, and DFT often gives such a metal moments that the real one lacks, so this one's may not be real."]}, "run_times": {"this_property": ["r²SCAN single point with band energies, 3 runs (10 atoms, 450 k-points, spin-polarised): from 48 s (bands at 88 k-points) to 73 s (bands at 320 k-points) on 16 vCPUs (AMD EPYC), summing to 2.9 min.", "BoltzTraP2, band interpolation and Boltzmann transport, 2 runs (10 atoms, 14 bands): 5 s (88 irreducible k-points) and 5 s (201 irreducible k-points) on 4 vCPUs (AMD EPYC).", "Together these used 47 vCPU-minutes."]}}